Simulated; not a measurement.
{"formula": "Cd2ZnTe3", "space_group": "Cc", "property": "dielectric response", "method": {"name": "r²SCAN perturbation theory for the field, and r²SCAN+rVV10 finite displacements for the vibrations, at 0 K", "program": "dft", "known_error": "In our tests against measurements, in r²SCAN, electronic permittivities of main-group and closed-shell compounds were typically 4% too high (65 crystals), and static ones under 20 were 4% off (85, mostly measured at room temperature)."}, "notes": ["In our tests on crystals that have gaps under 1.5 eV and no Pb or Bi, the electronic permittivity was up to 40% off.", "The indices and the reflectance, at normal incidence, hold well below the gap and above the vibrations, and the polarisability is by Clausius and Mossotti's relation. A single permittivity is a mean over directions, and the single index and the reflectance follow from the mean electronic permittivity. The principal indices are listed lowest first, and the birefringence is their spread.", "Tensors have x along a and y in the plane of a and b, and a Born tensor is that of the atom at its site's listed position, with a row for each direction of the field. An element's sites are numbered in the structure's order.", "The listed frequencies are harmonic, at Γ and transverse, with each degenerate set given once. Stability away from Γ wasn't calculated.", "The static permittivity is for a cell that keeps its shape, so it leaves out any part from a piezoelectric strain.", "The values leave out spin–orbit coupling.", "The remaining notes are on the crystal's structure and ground state.", "The gap in r²SCAN+rVV10 is typically 20 to 30% too narrow, by our tests.", "With spin–orbit coupling a gap in r²SCAN+rVV10 is usually too narrow, so it needn't be nearer the real one than the gap without."], "caution": "Some of these results are doubtful; see the notes after them.", "values": {"static_permittivity": 10.5, "electronic_permittivity": 7.65, "ionic_permittivity": 2.88, "refractive_index": 2.77, "principal_refractive_indices": [2.756, 2.769, 2.77], "birefringence": 0.013, "reflectance_below_the_gap": 0.22, "electronic_polarisability_Å3_per_formula_unit": 31.8, "static_permittivity_tensor": [[10.5, 0, 0], [0, 10.6, 0], [0, 0, 10.5]], "electronic_permittivity_tensor": [[7.65, 0, 0.03], [0, 7.67, 0], [0.03, 0, 7.61]], "born_charges_e": [{"site": "Cd1", "mean": 2.2, "tensor": [[2.18, 0.02, 0.11], [-0.01, 2.25, -0.01], [0.09, 0.01, 2.18]]}, {"site": "Cd2", "mean": 2.19, "tensor": [[2.21, 0.02, -0.04], [-0.01, 2.2, -0.03], [-0.04, 0.04, 2.17]]}, {"site": "Zn", "mean": 2.08, "tensor": [[2.08, 0, -0.04], [0, 2.05, -0.02], [-0.03, 0.03, 2.11]]}, {"site": "Te1", "mean": -2.14, "tensor": [[-2.07, 0.07, 0.01], [0.06, -2.11, -0.04], [0.05, -0.02, -2.25]]}, {"site": "Te2", "mean": -2.16, "tensor": [[-2.15, 0.1, 0.03], [0.09, -2.24, -0.06], [0.04, -0.01, -2.11]]}, {"site": "Te3", "mean": -2.16, "tensor": [[-2.25, 0.02, -0.07], [0.02, -2.15, 0], [-0.11, 0.02, -2.1]]}], "infrared_active_frequencies_cm-1": [31, 31, 37, 41, 45, 47, 56, 56, 60, 63, 113, 115, 116, 119, 122, 134, 136, 139, 141, 145, 147, 147, 150, 151, 152, 155, 155, 169, 170, 172, 174, 177, 177], "permittivity_that_each_adds": [0.0, 0.0, 0.0, 0.0, 0.0, 0.01, 0.01, 0.0, 0.02, 0.01, 0.03, 0.0, 0.03, 0.04, 0.01, 0.15, 0.0, 0.04, 0.22, 0.6, 0.22, 0.26, 0.04, 0.16, 0.03, 0.11, 0.08, 0.0, 0.32, 0.01, 0.25, 0.23, 0.0], "other_optical_frequencies_cm-1": [], "highest_polar_longitudinal_frequency_cm-1": 190}, "structure": {"cell": {"a": 7.791, "b": 13.542, "c": 7.771, "beta": 109.16}, "sites": [["Cd", "4a", 0, 0.0845, 0], ["Cd", "4a", 0.0022, 0.2542, 0.4994], ["Zn", "4a", 0.0006, 0.4203, 0.9987], ["Te", "4a", 0.1166, 0.4253, 0.3602], ["Te", "4a", 0.1208, 0.2601, 0.8823], ["Te", "4a", 0.1423, 0.0843, 0.3832]], "relaxed_in": "r²SCAN+rVV10", "starting_structure": "a calculated one from the Alexandria database"}, "ground_state": {"method": "r²SCAN+rVV10", "program": "dft", "energy_above_hull_meV_per_atom": 4, "magnetic_order": "none"}, "notes_on_the_results": {"notes": ["The least direct gap is only 1.34 eV in r²SCAN, whose gaps are usually too narrow, so the electronic permittivity and the figures that follow from it may be too large. In our tests r²SCAN's ε∞ was 7% above measurement in GaAs, but 29% in Cu₂O, whose band edge has d states.", "Of the 2.88 that the ions add to the mean permittivity, 0.60 comes from the vibration at 145 cm⁻¹ (kinetic energy 52% Te and 46% Cd), 0.32 from that at 170 cm⁻¹ (64% Zn and 36% Te) and 0.26 from that at 147 cm⁻¹ (54% Te and 44% Cd). The lowest vibration that adds 0.1 or more is at 134 cm⁻¹ (54% Cd and 41% Te), and adds 0.15. The polar vibrations' mean frequency, weighted by what each adds and taken over inverse squares, is 151 cm⁻¹. That leaves out those under 116 cm⁻¹, which together add only 0.08.", "The lowest optical vibration's kinetic energy is 49% Te and 46% Cd, and the highest one's 59% Zn and 39% Te."]}, "run_times": {"this_property": ["r²SCAN+rVV10 finite-difference Γ-point phonons with their ground state (12 atoms, 4×4×4 k-mesh): 4.7 min on 16 vCPUs (AMD EPYC).", "r²SCAN DFPT permittivity and Born charges with their ground state (12 atoms, 4×4×4 k-mesh, 6×6×6 k-mesh for the density and further k-points of its own for the field's response): 3.1 min on 16 vCPUs (AMD EPYC).", "Together these used 2.1 vCPU-hours."]}}